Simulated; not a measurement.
{"formula": "PtCu4Au", "space_group": "Pmmm", "property": "Mössbauer parameters", "of": {"nucleus": "197Au"}, "method": {"name": "r²SCAN", "program": "dft", "known_error": "Those of linear gold(I) were 11 to 38% too small, and those of square-planar gold(III) up to 1.9 mm/s off, most of all where the measured one is near zero."}, "notes": ["Spin–orbit coupling is left out, which can move the gradients at and beside Pt and Au. In our tests it moved some heavy elements' by next to nothing, and Bi's in Bi₂Se₃ by over half.", "Where the asymmetry is near 1, the signs and Vzz's axis say little."], "structure": {"cell": {"a": 2.752, "b": 3.565, "c": 8.086}, "sites": [["Pt", "1a", 0, 0, 0], ["Cu", "2q", 0, 0, 0.3213], ["Cu", "2t", 0.5, 0.5, 0.1663], ["Au", "1h", 0.5, 0.5, 0.5]], "relaxed_in": "r²SCAN", "starting_structure": "a calculated one from the Alexandria database"}, "values": {"sites": {"Au": {"isomer_shift_mm_per_s": null, "quadrupole_splitting_mm_per_s": -0.99, "Vzz_1e21_V_per_m2": -8.21, "asymmetry": 0.93, "Vzz_axis": "along a (towards a neighbouring Au)"}}}, "ground_state": {"method": "r²SCAN", "program": "dft", "energy_above_hull_meV_per_atom": 30, "magnetic_order": "none"}, "notes_on_the_results": {"notes": ["The parameters are for atoms at rest. Velocities are for the γ ray of 77.3 keV. The splitting has the sign of eQVzz, for the ground level's tabulated quadrupole moment Q of +547 mb (Stone, IAEA, INDC(NDS)-0833, 2021).", "At Au the isomer shift comes out as +2.12 mm/s.", "By Löwdin's projections in the DFT code, Au's d orbitals hold 9.75 electrons, and dxy + dx²−y² − (dxz + dyz)/2 − dz² is +0.02, with z along the axis of Vzz. These counts move charge from anions to cations, so they compare only between sites with like neighbours, and to about 0.03 electron. A positive imbalance makes Vzz more positive, but uneven p orbitals, which aren't counted, often outweigh it.", "The isomer shift is against a source in Pt, from the density at the nucleus by a straight line that is fitted to the measured shifts of 12 sites. It misses those by nearly a fifth of their range, so the shift isn't given as a value."]}, "run_times": {"this_property": ["r²SCAN single point with electric field gradients (6 atoms, 4,704 k-points): 63 s on 4 vCPUs (Intel Xeon).", "r²SCAN single point with electric field gradients on a coarser k-mesh as a check (6 atoms, 2,340 k-points): 26 s on 4 vCPUs (Intel Xeon).", "r²SCAN single point (6 atoms, 1,040 k-points): 28 s on 4 vCPUs (AMD EPYC).", "Together these used 7.8 vCPU-minutes."]}}